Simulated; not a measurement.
{"formula": "PrHo3S6", "space_group": "P2_1/m", "property": "infrared spectrum", "method": {"name": "r²SCAN, from the harmonic vibrations at Γ and the Born charges", "program": "our DFT code", "known_error": "In our tests of r²SCAN on 200 measured infrared and Raman lines of 41 crystals, half of the frequencies were within 1.6% and nine in ten within 7%, soft ones worst, but no intensity was compared with a measurement; none of those tests used our PAW files with 4f in the core."}, "notes": ["By symmetry, the optical modes are 20Ag + 10Bg, seen in Raman spectra alone; and 9Au + 18Bu, seen in infrared spectra alone.", "Only a few kinds of bond are examined in naming a mode's motion, so it may also stretch others.", "The lines are at their harmonic, transverse frequencies. Stability away from Γ wasn't calculated. Intensities are areas, averaged over directions and for a mole of the formula as it's written. A relative one has the largest as 100, and is null where symmetry forbids the line. Brackets give the direction of the field that is absorbed. Only the main shares of the kinetic energy are given.", "The remaining notes are on the crystal's structure and ground state.", "Pr and Ho are calculated as trivalent, with their 4f electrons held in the core, so those moments and levels are left out. Their PAW files are pslibrary's, regenerated with an added f projector that was set by agreement with VASP.", "The gap in r²SCAN is typically 20 to 30% too narrow, by our tests."], "values": {"infrared_active_lines": 27, "strongest_line_cm-1": 186, "its_intensity_km_per_mol": 1546, "total_intensity_km_per_mol": 4930, "highest_polar_longitudinal_frequency_cm-1": 351, "lines": [{"frequency_cm-1": 43, "symmetry": "Au (∥ b)", "relative_intensity": 0, "raman_active": false, "kinetic_energy": "Ho 80%, S 18%"}, {"frequency_cm-1": 59, "symmetry": "Au (∥ b)", "relative_intensity": 0, "raman_active": false, "kinetic_energy": "Ho 88%"}, {"frequency_cm-1": 61, "symmetry": "Ag", "relative_intensity": null, "raman_active": true, "kinetic_energy": "Ho 74%, Pr 16%"}, {"frequency_cm-1": 62, "symmetry": "Bg", "relative_intensity": null, "raman_active": true, "kinetic_energy": "Ho 88%"}, {"frequency_cm-1": 65, "symmetry": "Bu (⊥ b)", "relative_intensity": 0, "raman_active": false, "kinetic_energy": "Ho 73%"}, {"frequency_cm-1": 67, "symmetry": "Bg", "relative_intensity": null, "raman_active": true, "kinetic_energy": "Ho 86%"}, {"frequency_cm-1": 70, "symmetry": "Bu (⊥ b)", "relative_intensity": 0, "raman_active": false, "kinetic_energy": "Ho 69%, Pr 22%"}, {"frequency_cm-1": 71, "symmetry": "Ag", "relative_intensity": null, "raman_active": true, "kinetic_energy": "Ho 85%"}, {"frequency_cm-1": 72, "symmetry": "Bg", "relative_intensity": null, "raman_active": true, "kinetic_energy": "Ho 80%"}, {"frequency_cm-1": 77, "symmetry": "Au (∥ b)", "relative_intensity": 0, "raman_active": false, "kinetic_energy": "Pr 70%, Ho 25%"}, {"frequency_cm-1": 81, "symmetry": "Bg", "relative_intensity": null, "raman_active": true, "kinetic_energy": "Pr 80%, Ho 17%"}, {"frequency_cm-1": 82, "symmetry": "Ag", "relative_intensity": null, "raman_active": true, "kinetic_energy": "Ho 75%, Pr 15%"}, {"frequency_cm-1": 98, "symmetry": "Bu (⊥ b)", "relative_intensity": 0, "raman_active": false, "kinetic_energy": "Ho 66%, Pr 21%"}, {"frequency_cm-1": 101, "symmetry": "Ag", "relative_intensity": null, "raman_active": true, "kinetic_energy": "Ho 57%, Pr 30%"}, {"frequency_cm-1": 114, "symmetry": "Ag", "relative_intensity": null, "raman_active": true, "kinetic_energy": "Ho 88%"}, {"frequency_cm-1": 119, "symmetry": "Bu (⊥ b)", "relative_intensity": 2, "raman_active": false, "kinetic_energy": "Ho 78%"}, {"frequency_cm-1": 127, "symmetry": "Bu (⊥ b)", "relative_intensity": 0, "raman_active": false, "kinetic_energy": "Ho 48%, Pr 38%"}, {"frequency_cm-1": 127, "symmetry": "Ag", "relative_intensity": null, "raman_active": true, "kinetic_energy": "Pr 52%, Ho 42%"}, {"frequency_cm-1": 127, "symmetry": "Ag", "relative_intensity": null, "raman_active": true, "kinetic_energy": "Ho 54%, Pr 36%"}, {"frequency_cm-1": 134, "symmetry": "Bu (⊥ b)", "relative_intensity": 1, "raman_active": false, "kinetic_energy": "Ho 60%, Pr 27%"}, {"frequency_cm-1": 151, "symmetry": "Ag", "relative_intensity": null, "raman_active": true, "kinetic_energy": "Ho 49%, S 29%, Pr 22%"}, {"frequency_cm-1": 174, "symmetry": "Ag", "relative_intensity": null, "raman_active": true, "kinetic_energy": "S 73%, Ho 17%"}, {"frequency_cm-1": 178, "symmetry": "Bu (⊥ b)", "relative_intensity": 36, "raman_active": false, "kinetic_energy": "S 81%"}, {"frequency_cm-1": 181, "symmetry": "Bu (⊥ b)", "relative_intensity": 45, "raman_active": false, "kinetic_energy": "S 81%"}, {"frequency_cm-1": 186, "symmetry": "Au (∥ b)", "relative_intensity": 100, "raman_active": false, "kinetic_energy": "S 79%", "motion": "stretches Ho–S"}, {"frequency_cm-1": 187, "symmetry": "Au (∥ b)", "relative_intensity": 3, "raman_active": false, "kinetic_energy": "S 89%", "motion": "stretches Ho–S"}, {"frequency_cm-1": 197, "symmetry": "Ag", "relative_intensity": null, "raman_active": true, "kinetic_energy": "S 90%", "motion": "stretches Ho–S"}, {"frequency_cm-1": 201, "symmetry": "Bg", "relative_intensity": null, "raman_active": true, "kinetic_energy": "S 93%", "motion": "stretches Ho–S"}, {"frequency_cm-1": 202, "symmetry": "Bu (⊥ b)", "relative_intensity": 16, "raman_active": false, "kinetic_energy": "S 90%", "motion": "stretches Ho–S"}, {"frequency_cm-1": 203, "symmetry": "Au (∥ b)", "relative_intensity": 2, "raman_active": false, "kinetic_energy": "S 90%", "motion": "stretches Ho–S"}, {"frequency_cm-1": 208, "symmetry": "Bu (⊥ b)", "relative_intensity": 36, "raman_active": false, "kinetic_energy": "S 88%", "motion": "stretches Ho–S"}, {"frequency_cm-1": 214, "symmetry": "Ag", "relative_intensity": null, "raman_active": true, "kinetic_energy": "S 87%", "motion": "stretches Ho–S"}, {"frequency_cm-1": 215, "symmetry": "Bg", "relative_intensity": null, "raman_active": true, "kinetic_energy": "S 96%", "motion": "stretches Ho–S"}, {"frequency_cm-1": 217, "symmetry": "Bg", "relative_intensity": null, "raman_active": true, "kinetic_energy": "S 95%", "motion": "stretches Ho–S"}, {"frequency_cm-1": 220, "symmetry": "Ag", "relative_intensity": null, "raman_active": true, "kinetic_energy": "S 92%", "motion": "stretches Ho–S"}, {"frequency_cm-1": 220, "symmetry": "Au (∥ b)", "relative_intensity": 4, "raman_active": false, "kinetic_energy": "S 93%", "motion": "stretches Ho–S"}, {"frequency_cm-1": 226, "symmetry": "Bu (⊥ b)", "relative_intensity": 29, "raman_active": false, "kinetic_energy": "S 85%", "motion": "stretches Ho–S"}, {"frequency_cm-1": 227, "symmetry": "Bg", "relative_intensity": null, "raman_active": true, "kinetic_energy": "S 98%", "motion": "stretches Ho–S"}, {"frequency_cm-1": 228, "symmetry": "Au (∥ b)", "relative_intensity": 0, "raman_active": false, "kinetic_energy": "S 96%", "motion": "stretches Ho–S"}, {"frequency_cm-1": 231, "symmetry": "Bu (⊥ b)", "relative_intensity": 20, "raman_active": false, "kinetic_energy": "S 90%", "motion": "stretches Ho–S"}, {"frequency_cm-1": 235, "symmetry": "Ag", "relative_intensity": null, "raman_active": true, "kinetic_energy": "S 98%"}, {"frequency_cm-1": 245, "symmetry": "Bg", "relative_intensity": null, "raman_active": true, "kinetic_energy": "S 93%", "motion": "stretches Ho–S"}, {"frequency_cm-1": 246, "symmetry": "Ag", "relative_intensity": null, "raman_active": true, "kinetic_energy": "S 96%"}, {"frequency_cm-1": 248, "symmetry": "Au (∥ b)", "relative_intensity": 5, "raman_active": false, "kinetic_energy": "S 95%", "motion": "stretches Ho–S"}, {"frequency_cm-1": 250, "symmetry": "Bg", "relative_intensity": null, "raman_active": true, "kinetic_energy": "S 94%", "motion": "stretches Ho–S"}, {"frequency_cm-1": 251, "symmetry": "Bu (⊥ b)", "relative_intensity": 5, "raman_active": false, "kinetic_energy": "S 93%", "motion": "stretches Ho–S"}, {"frequency_cm-1": 254, "symmetry": "Ag", "relative_intensity": null, "raman_active": true, "kinetic_energy": "S 97%", "motion": "stretches Ho–S"}, {"frequency_cm-1": 264, "symmetry": "Ag", "relative_intensity": null, "raman_active": true, "kinetic_energy": "S 92%", "motion": "stretches Ho–S"}, {"frequency_cm-1": 279, "symmetry": "Bu (⊥ b)", "relative_intensity": 0, "raman_active": false, "kinetic_energy": "S 98%", "motion": "stretches Ho–S"}, {"frequency_cm-1": 287, "symmetry": "Bu (⊥ b)", "relative_intensity": 0, "raman_active": false, "kinetic_energy": "S 90%", "motion": "stretches Ho–S"}, {"frequency_cm-1": 293, "symmetry": "Ag", "relative_intensity": null, "raman_active": true, "kinetic_energy": "S 95%", "motion": "stretches Ho–S"}, {"frequency_cm-1": 297, "symmetry": "Bu (⊥ b)", "relative_intensity": 0, "raman_active": false, "kinetic_energy": "S 93%"}, {"frequency_cm-1": 303, "symmetry": "Ag", "relative_intensity": null, "raman_active": true, "kinetic_energy": "S 96%", "motion": "stretches Ho–S"}, {"frequency_cm-1": 307, "symmetry": "Bu (⊥ b)", "relative_intensity": 6, "raman_active": false, "kinetic_energy": "S 94%", "motion": "stretches Ho–S"}, {"frequency_cm-1": 333, "symmetry": "Bu (⊥ b)", "relative_intensity": 8, "raman_active": false, "kinetic_energy": "S 97%", "motion": "stretches Ho–S"}, {"frequency_cm-1": 335, "symmetry": "Ag", "relative_intensity": null, "raman_active": true, "kinetic_energy": "S 96%", "motion": "stretches Ho–S"}, {"frequency_cm-1": 345, "symmetry": "Ag", "relative_intensity": null, "raman_active": true, "kinetic_energy": "S 95%", "motion": "stretches Ho–S"}]}, "structure": {"cell": {"a": 11.043, "b": 3.979, "c": 11.321, "beta": 108.8}, "sites": [["Pr", "2e", 0.0497, 0.25, 0.1954], ["Ho", "2e", 0.1615, 0.25, 0.5871], ["Ho", "2e", 0.4421, 0.25, 0.3328], ["Ho", "2e", 0.6797, 0.25, 0.0019], ["S", "2e", 0.1195, 0.25, 0.9635], ["S", "2e", 0.3943, 0.25, 0.558], ["S", "2e", 0.4778, 0.25, 0.1115], ["S", "2e", 0.7332, 0.25, 0.7715], ["S", "2e", 0.8024, 0.25, 0.2514], ["S", "2e", 0.918, 0.25, 0.5928]], "relaxed_in": "r²SCAN", "starting_structure": "a calculated one from the Materials Project"}, "ground_state": {"method": "r²SCAN", "program": "our DFT code", "energy_above_hull_meV_per_atom": 0, "magnetic_order_without_4f_moments": "none"}, "notes_on_the_results": {"notes": ["The Born charges, as means over directions and each element's atoms, are 3.90 for Pr, 3.89 for Ho and −2.59 for S. A line's dipole needn't follow from the mean Born charges, since their principal values run from 3.08 to 4.63 for Ho and from −3.30 to −1.82 for S."]}, "run_times": {"this_property": ["Our DFT code, r²SCAN DFPT Γ-point phonons, permittivity and Born charges with their ground state (20 atoms, 48 k-points, 336-point k-mesh for the field's response in a reduced basis): 14 min on 16 vCPUs (AMD EPYC)."]}}